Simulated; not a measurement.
{"formula": "Sc6RhSn2", "space_group": "P-62m", "property": "magnetic ordering temperature, exchange couplings and magnons", "method": {"name": "r²SCAN linear response, with a classical Monte Carlo", "program": "The DFT code and UppASD 6.0.2"}, "notes": ["The spins are turned slightly, with all the electrons free to relax, and the energy is mapped on E = −Σ J e·e over pairs of unit vectors, so a positive J favours parallel spins.", "The Curie–Weiss temperature is much rougher than an ordering temperature, and can have the wrong sign where couplings compete.", "A coupling's neighbours are the number of such pairs that an atom of its first site has, on average.", "An element's sites are numbered as they come in the structure.", "The values leave out spin–orbit coupling.", "The remaining notes are on the crystal's structure and ground state.", "r²SCAN can give a metal moments that are too large, or that the real one lacks, and can choose the wrong order."], "caution": "Some of these results are doubtful; see the notes after them.", "structure": {"cell": {"a": 7.99, "c": 3.654}, "sites": [["Sc", "3f", 0.3936, 0, 0], ["Sc", "3g", 0.757, 0, 0.5], ["Rh", "1a", 0, 0, 0], ["Sn", "2d", "1/3", "2/3", 0.5]], "relaxed_in": "r²SCAN", "starting_structure": "a calculated one from the Alexandria database"}, "values": {"curie_temperature_K": 246, "mean_field_temperature_K": 311, "curie_weiss_temperature_K": 311, "model_keeps_the_order": true, "magnon_bandwidth_meV": 234, "mean_spins_with_what_they_induce_μB": {"Sc1": 1.0}, "chief_couplings": [{"pair": "Sc1–Sc1", "distance_Å": 3.65, "neighbours": 2, "J_meV": 13.1}, {"pair": "Sc1–Sc1", "distance_Å": 4.26, "neighbours": 4, "J_meV": 6.7}, {"pair": "Sc1–Sc1", "distance_Å": 5.45, "neighbours": 2, "J_meV": -4.8}, {"pair": "Sc1–Sc1", "distance_Å": 5.61, "neighbours": 8, "J_meV": 3.8}, {"pair": "Sc1–Sc1", "distance_Å": 7.31, "neighbours": 2, "J_meV": -1.6}, {"pair": "Sc1–Sc1", "distance_Å": 7.99, "neighbours": 2, "J_meV": -1.3}, {"pair": "Sc1–Sc1", "distance_Å": 7.99, "neighbours": 4, "J_meV": 0.2}]}, "ground_state": {"method": "r²SCAN", "program": "dft", "energy_above_hull_meV_per_atom": 32, "magnetic_order": "ferromagnetic"}, "notes_on_the_results": {"notes": ["In this calculation it is a metal. The moment on Sc2 (0.38 μB) counts as induced, and not as a spin. Induced moments are by Hirshfeld's partitioning.", "All of one atom's couplings add up to: Sc1 +80.5 meV. The model fades them out between 12 and 24 Å, and each sum is of the faded ones, though the chief couplings are given whole.", "In the model this order is stable against every small turn, so no spiral, canting or other order lies lower.", "Moments this small change their size as they turn, which the model leaves out, so the temperatures may be wrong by a factor of two or more.", "The magnons are from linear spin-wave theory without anisotropy, and the stiffness D of ħω = Dq² is 807 meV Å², the geometric mean of three principal values that run from 700 to 1100. That is an exchange stiffness A of 4.8 pJ/m. But the long waves depend too much on distant couplings for that to be given as a value. The higher magnons would be broadened by the electrons' spin flips. The model holds these small moments at a fixed size, so its magnons may be far off.", "The response is on a k-mesh of 686 points, with a smearing of 0.1 eV.", "A metal's distant couplings converge slowly. In our test on 142 metals of up to 16 atoms, by the force theorem, a k-mesh 1.5 times as fine, with the couplings faded out by 36 Å, changed the mean-field temperature by a median 1%. It changed those stiffnesses and magnon speeds that we would give as values by a median 3%, and one in ten by over 14%, and it reversed the order's stability against small turns in 9 of the metals."]}, "run_times": {"this_property": ["r²SCAN single point (9 atoms, 128 k-points, spin-polarised, light settings): 18 s on 4 vCPUs (AMD EPYC).", "r²SCAN single point with exchange couplings (9 atoms, 686 k-points, spin-polarised): 8.1 min on 16 vCPUs (AMD EPYC).", "UppASD, classical Heisenberg Monte Carlo temperature scan with the model's ground state and spin waves (3 spins and 1,296 couplings per cell, supercells of some thousands of spins): 7.7 min on 2 vCPUs (AMD EPYC).", "Together these used 2.4 vCPU-hours."]}}